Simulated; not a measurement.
{"material": "amorphous Al₇₆B₁₅Si₉ oxide", "family": "silicate glasses and oxynitrides", "design": {"base": "Al", "second": "Si", "second_percent": 9, "third": "B", "third_percent": 15, "fourth": null, "fourth_percent": 0, "nitrogen": 0}, "nominal_atomic_percent": {"Al": 29.86, "B": 5.89, "O": 60.71, "Si": 3.54}, "method": "One cell of this glass, which learned potentials quenched from the melt and DFT then relaxed. One cell's values scatter about the glass's. Springs kept the hot anions from pairing. So fast a quench leaves more disorder than a real glass has, and the composition may really crystallise or unmix. VASP then calculated the cells in r²SCAN+rVV10 at one k-point, without spin. A cell counts as relaxed if no force is over 0.15 eV/Å. A learned potential proposes how the ions follow a strain or a field, and directions in which it slides are pinned. That can leave one cell's modulus a fifth too high. The moduli are Voigt's averages, an upper bound. Neighbours are counted within 1.32 times the cation's usual distance to its three nearest anions, and their means are over the cations. The mean bond length averages each kind of bond's median. The formation energy is from the elements' crystals and molecules, whose runs had their own cutoff and k-meshes, with no correction. The electrons' responses are plain r²SCAN's. The spectrum is of independent electrons on a finer mesh, with the empty bands raised by HSE06's shift. Tauc's line is fitted where α is 30,000 to 200,000 per cm, and no gap is given where it ends well below the cells' lowest transitions. The index is at 633 nm, from ε∞ in a finite field, with that spectrum's dispersion.", "check_against_measurements": {"summary": "Against measurements on dense films and bulk glasses of oxides and oxynitrides, this method's mean error, and its root-mean-square error in a change, were: density 1% low and 5% (45 cases); Young's modulus 18% low and 21% (29 cases); index 1% high and 3% (34 cases); dielectric constant κ 3% low and 37% (76 cases); Tauc gap 13% low and 23% (31 cases, and 1 with no value). Over amorphous materials of all sorts, they were 1% high and 2% for 50 bond lengths, and 1% high and 13% for 53 coordination numbers. No formation energy or thermal conductivity was compared.", "properties": {"density": {"bar": "met", "least_change_taken_as_resolved": "12%"}, "Young's modulus": {"bar": "missed, with an error in a change of 21% (23% among films), against a bar of 11% and 64% for predicting no change", "least_change_taken_as_resolved": "26%"}, "refractive index": {"bar": "missed, with an error in a change of 4.1% among films, against a bar of 3.5% and 19% for predicting no change", "least_change_taken_as_resolved": "7%"}, "dielectric constant κ": {"bar": "missed, with an error in a change of 37% (45% among films), against a bar of 15% and 90% for predicting no change", "least_change_taken_as_resolved": "45%"}, "Tauc gap": {"bar": "missed, with an error in a change of 23%, against a bar of 9% and 39% for predicting no change", "least_change_taken_as_resolved": "26%"}, "mean bond length": {"bar": "missed, with an error in a change of 2.7% among films, against a bar of 2% and 22% for predicting no change", "least_change_taken_as_resolved": "4%"}, "mean coordination number": {"bar": "missed, with an error in a change of 13% (15% among films), against a bar of 10% and 69% for predicting no change", "least_change_taken_as_resolved": "17%"}}}, "atoms_in_the_cell": {"Al": 30, "B": 6, "O": 60, "Si": 3}, "density_g_per_cm3": 3.063, "youngs_modulus_gpa": 152.021, "mean_coordination": 4.513, "mean_bond_length_angstrom": 1.773, "formation_energy_ev_per_atom": -3.086, "static_dielectric_constant": 8.393, "refractive_index": 1.656, "tauc_gap_ev": 6.072, "bulk_modulus_gpa": 113.484, "shear_modulus_gpa": 59.535, "electronic_dielectric_constant": 2.707, "hse06_gap_between_levels_at_gamma_ev": 5.542, "failures": [], "structure_from_the_learned_potential": {"cubic_cell_side_angstrom": 10.183, "positions_angstrom": {"Al": [[6.699, 7.246, 6.914], [6.378, 0.96, 6.147], [10.059, 3.282, 9.758], [3.56, 9.835, 2.231], [3.541, 4.566, 3.361], [8.829, 5.203, 5.859], [9.668, 8.284, 6.436], [1.879, 2.793, 5.136], [9.496, 1.941, 2.576], [5.167, 8.961, 5.161], [4.575, 2.306, 1.535], [2.741, 4.409, 0.233], [9.43, 9.026, 1.672], [7.217, 6.184, 0.989], [1.785, 6.977, 2.175], [9.984, 6.293, 0.415], [7.885, 4.829, 8.671], [8.786, 4.901, 3.244], [4.559, 7.404, 1.909], [4.849, 2.241, 8.839], [1.52, 9.857, 6.026], [7.977, 8.673, 9.165], [6.063, 6.034, 4.084], [5.095, 3.462, 5.868], [1.153, 5.835, 4.983], [2.942, 7.367, 9.744], [3.051, 5.179, 7.117], [1.688, 2.382, 7.907], [2.948, 7.636, 4.622], [4.936, 5.458, 9.104]], "B": [[7.556, 9.849, 3.567], [1.097, 0.635, 3.211], [2.682, 0.874, 9.907], [4.817, 8.342, 8.01], [4.281, 1.361, 4.344], [5.733, 10.1, 0.284]], "O": [[6.14, 6.582, 2.363], [3.464, 6.272, 2.89], [4.465, 1.133, 3.011], [4.392, 6.527, 0.346], [4.74, 4.655, 7.175], [10.049, 6.556, 6.224], [4.769, 0.514, 5.276], [2.701, 6.304, 5.85], [3.166, 1.479, 8.747], [7.644, 5.482, 4.454], [0.808, 1.9, 3.751], [4.298, 8.501, 3.569], [8.031, 8.917, 2.729], [7.6, 5.695, 7.138], [4.986, 4.682, 4.434], [9.524, 4.982, 9.387], [0.161, 7.581, 1.657], [5.111, 9.351, 1.256], [8.141, 8.265, 7.43], [5.451, 7.077, 8.172], [8.233, 7.266, 0.001], [3.437, 3.688, 1.825], [1.129, 7.614, 9.47], [6.052, 3.019, 2.289], [5.472, 1.319, 0.121], [8.443, 3.199, 3.336], [2.984, 8.929, 5.77], [0.069, 0.279, 2.327], [4.399, 3.733, 9.69], [1.584, 0.099, 9.798], [2.872, 8.229, 1.374], [2.216, 10.147, 3.39], [1.635, 3.341, 9.54], [5.527, 9.066, 7.024], [1.548, 5.632, 0.961], [5.832, 7.253, 5.333], [1.661, 1.406, 6.324], [3.173, 1.055, 0.972], [10.078, 2.15, 8.296], [8.708, 5.509, 1.661], [6.429, 2.475, 4.96], [7.762, 1.011, 3.126], [5.412, 2.136, 7.188], [2.084, 4.351, 4.277], [3.715, 8.612, 8.705], [6.604, 5.265, 9.791], [7.746, 3.092, 8.593], [9.583, 2.6, 1.035], [6.885, 9.701, 4.759], [3.008, 5.724, 8.804], [2.055, 3.751, 6.8], [9.023, 3.528, 6.369], [0.592, 9.238, 7.576], [9.977, 4.937, 4.428], [0.063, 9.329, 5.188], [7.972, 1.048, 6.873], [3.721, 2.529, 4.838], [9.415, 9.435, 9.952], [6.603, 9.559, 9.598], [1.406, 7.207, 3.879]], "Si": [[6.988, 2.473, 3.425], [0.674, 9.141, 9.179], [8.656, 2.382, 7.44]]}}, "structure_relaxed_by_dft": {"cubic_cell_side_angstrom": 10.132, "positions_angstrom": {"Al": [[6.632, 7.218, 6.854], [6.36, 0.944, 6.076], [9.959, 3.216, 9.656], [3.554, 9.814, 2.261], [3.545, 4.512, 3.394], [8.758, 5.181, 5.821], [9.632, 8.251, 6.384], [1.855, 2.786, 5.113], [9.44, 1.951, 2.576], [4.959, 8.959, 5.203], [4.543, 2.35, 1.465], [2.69, 4.353, 0.255], [9.337, 9.001, 1.665], [7.188, 6.151, 0.958], [1.724, 6.977, 2.177], [9.95, 6.275, 0.379], [7.882, 4.805, 8.621], [8.747, 4.915, 3.216], [4.567, 7.429, 1.899], [4.845, 2.202, 8.783], [1.62, 9.745, 5.93], [7.943, 8.633, 9.084], [6.024, 6.071, 4.041], [5.111, 3.482, 5.844], [1.124, 5.806, 4.984], [2.907, 7.293, 9.744], [2.99, 5.126, 7.125], [1.72, 2.305, 7.858], [3.044, 7.428, 4.524], [4.909, 5.414, 9.071]], "B": [[7.441, 9.822, 3.524], [1.058, 0.621, 3.262], [2.673, 0.857, 9.872], [4.766, 8.303, 7.994], [4.264, 1.418, 4.307], [5.703, 10.033, 0.276]], "O": [[6.136, 6.584, 2.326], [3.536, 6.273, 3.012], [4.483, 1.175, 2.98], [4.376, 6.483, 0.377], [4.691, 4.627, 7.177], [9.971, 6.522, 6.189], [4.677, 0.581, 5.28], [2.654, 6.252, 5.872], [3.181, 1.428, 8.695], [7.624, 5.567, 4.416], [0.757, 1.902, 3.783], [4.297, 8.517, 3.5], [7.916, 8.877, 2.687], [7.518, 5.647, 7.094], [5.018, 4.68, 4.431], [9.528, 4.965, 9.302], [0.124, 7.567, 1.652], [5.073, 9.297, 1.25], [8.089, 8.229, 7.347], [5.408, 7.036, 8.136], [8.204, 7.215, 10.079], [3.378, 3.684, 1.845], [1.093, 7.539, 9.44], [6.0, 3.081, 2.211], [5.461, 1.3, 0.115], [8.371, 3.218, 3.294], [3.091, 8.773, 5.684], [0.043, 0.268, 2.36], [4.386, 3.657, 9.703], [1.585, 0.073, 9.767], [2.837, 8.182, 1.384], [2.212, 0.001, 3.434], [1.616, 3.274, 9.49], [5.476, 9.051, 7.024], [1.554, 5.623, 0.988], [5.71, 7.255, 5.303], [1.766, 1.34, 6.26], [3.164, 1.063, 0.983], [10.088, 2.041, 8.2], [8.681, 5.48, 1.619], [6.387, 2.46, 4.895], [7.668, 1.028, 3.042], [5.457, 2.163, 7.152], [2.066, 4.354, 4.271], [3.652, 8.549, 8.692], [6.579, 5.206, 9.727], [7.887, 3.047, 8.666], [9.588, 2.591, 1.036], [6.79, 9.701, 4.727], [2.973, 5.65, 8.814], [2.004, 3.705, 6.777], [8.934, 3.507, 6.346], [0.645, 9.151, 7.513], [9.921, 4.879, 4.416], [0.123, 9.271, 5.135], [7.935, 1.014, 6.849], [3.707, 2.609, 4.755], [9.364, 9.409, 9.878], [6.556, 9.48, 9.538], [1.416, 7.165, 3.877]], "Si": [[6.923, 2.493, 3.354], [0.681, 9.079, 9.123], [8.655, 2.328, 7.4]]}}, "run_times": ["melt and quench on the learned potential PET-MAD-S 1.6 (with VASP's single points, to correct its pressure), 6 runs (99 to 102 atoms): 4,370 to 7,529 s each on 4 vCPUs (AMD EPYC).", "r²SCAN+rVV10 relaxation in VASP, 6 runs (99 to 102 atoms): 259 to 425 s each on 16 vCPUs (AMD EPYC, Intel Xeon).", "r²SCAN response to a field in VASP, 4 runs (99 to 102 atoms): 606 to 972 s each on 16 vCPUs (AMD EPYC, Intel Xeon).", "r²SCAN+rVV10 force constants in VASP, 4 runs (99 to 102 atoms): 427 to 769 s each on 16 vCPUs (AMD EPYC).", "r²SCAN+rVV10 elastic constants in VASP, 6 runs (99 to 102 atoms): 474 to 1,061 s each on 16 vCPUs (AMD EPYC, Intel Xeon).", "HSE06 levels in VASP, 4 runs (99 to 102 atoms): 95 to 175 s each on 16 vCPUs (AMD EPYC).", "r²SCAN optical spectrum in VASP, 4 runs (99 to 102 atoms): 353 to 660 s each on 16 vCPUs (AMD EPYC)."]}